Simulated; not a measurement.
{"formula": "TlSr2YBr8", "space_group": "P2/m", "property": "relaxed structure and formation energy", "method": {"name": "r²SCAN+rVV10", "program": "our DFT code"}, "notes": ["A learned potential took the relaxation's first steps, and DFT finished it. No distortion of lower symmetry was looked for, except any that an order of spins or orbitals brings, so the crystal may be unstable against one.", "The values with spin–orbit coupling rest on a further run, with no atom moved. All the others leave it out. In our tests on six compounds, our DFT code and VASP differed by 0.01 eV per atom on average in the coupling's effect on the formation energy.", "The hull is built from a list of measured and predicted phases of these elements, in the same method. Most of those were relaxed by a learned potential and then loosely by DFT, which in a few left the potential's cell as it was.", "In our tests the cohesive energies of 22 transition metals missed by 0.4 eV per atom on average, and a compound carries its elements' errors in proportion.", "Without spin–orbit coupling, which lowers free atoms of Tl, Pb, Bi and Po, the cohesive energy is too high.", "A label such as Br1 counts that element's sites, in the structure's order.", "Our list of phases has no other structure of this formula, so none was compared.", "The gap of a halide in r²SCAN+rVV10 is typically 25 to 35% too narrow, by our tests."], "structure": {"cell": {"a": 6.729, "b": 9.267, "c": 7.033, "beta": 89.89}, "sites": [["Tl", "1a", 0, 0, 0], ["Sr", "2l", 0.5, 0.2494, 0.5], ["Y", "1b", 0, 0.5, 0], ["Br", "2m", 0.252, 0, 0.6231], ["Br", "2n", 0.2391, 0.5, 0.6641], ["Br", "4o", 0.2446, 0.2858, 0.1456]], "relaxed_in": "r²SCAN+rVV10", "before_relaxation": {"source": "a calculated one from the Alexandria database", "space_group": "P2/m", "cell": {"a": 6.891, "b": 9.441, "c": 7.198, "beta": 90.02}, "sites": [["Tl", "1a", 0, 0, 0], ["Sr", "2l", 0.5, 0.2495, 0.5], ["Y", "1b", 0, 0.5, 0], ["Br", "2m", 0.267, 0, 0.6351], ["Br", "2n", 0.252, 0.5, 0.6783], ["Br", "4o", 0.231, 0.2878, 0.1582]]}}, "values": {"formation_energy_eV_per_atom": -2.025, "energy_above_hull_meV_per_atom": 71, "cohesive_energy_eV_per_atom": 3.89, "band_gap_eV": 3.72, "gap_is_direct": false, "least_direct_gap_eV": 3.77, "density_g_per_cm3": 4.19, "volume_Å3_per_atom": 36.54, "magnetic_order": "none", "formation_energy_with_spin_orbit_eV_per_atom": -2.007, "band_gap_with_spin_orbit_eV": 3.67, "least_direct_gap_with_spin_orbit_eV": 3.73, "dimensions_of_bonding": 3, "is_polar": false, "nearest_neighbours_Å": {"Y–Br": 2.78, "Sr–Br": 2.98, "Tl–Br": 3.14}, "neighbours": {"Tl": "6 Br (2 at 3.14 and 4 at 3.28 Å) [TlBr₆ octahedron, angles 72 to 108°]", "Sr": "6 Br (2 at 2.98, 2 at 3.05 and 2 at 3.13 Å) [SrBr₆ octahedron, angles 78 to 99°]", "Y": "6 Br (4 at 2.78 and 2 at 2.86 Å) [YBr₆ octahedron]", "Br1": "2 Sr at 2.98 Å and 1 Tl at 3.14 Å", "Br2": "1 Y at 2.86 Å and 2 Sr at 3.13 Å", "Br3": "1 Y at 2.78 Å, 1 Sr at 3.05 Å and 1 Tl at 3.28 Å"}, "lowest_mixture_of_other_formulas": [{"formula": "SrBr2", "space_group": "P4/n", "share_of_atoms": 0.5, "formation_energy_eV_per_atom": -2.424, "structure_is_from": "the Materials Project"}, {"formula": "Tl2YBr5", "space_group": "Pnma", "share_of_atoms": 0.333, "formation_energy_eV_per_atom": -1.586, "structure_is_by_analogy": true}, {"formula": "YBr3", "space_group": "C2/m", "share_of_atoms": 0.167, "formation_energy_eV_per_atom": -2.13, "structure_is_from": "the Materials Project"}], "energy_above_that_mixture_meV_per_atom": 71}, "notes_on_the_results": {"notes": ["Through its 6 Br, Tl shares edges with 2 Y, and corners with 8 Sr. Through its 6 Br, Sr shares edges with 2 Sr, and corners with 4 Tl and 4 Y. Through its 6 Br, Y shares edges with 2 Tl, and corners with 8 Sr.", "The formation energy is relative to hcp Tl, fcc Sr (ferromagnetic in r²SCAN+rVV10, unlike the real metal; the moments lower that metal by about 8 meV per Sr atom), hcp Y (ferromagnetic in r²SCAN+rVV10, unlike the real metal; the moments lower that metal by about 40 meV per Y atom) and solid Br₂.", "No moments survive from a start with parallel spins.", "The band gap is indirect, from the zone-boundary point k = (0.5, 0.5, 0) to the zone-boundary point k = (0, 0, 0.5). The least direct gap lies at the zone-boundary point k = (0.5, 0.5, 0). Here k is in the reciprocal axes of the conventional cell."], "on_the_method": {"known_error": "On compounds with a large volume per atom in our tests, it missed measured formation enthalpies by 0.06 eV per atom and volumes by 1.7% on average. Its competing phases and elements may have used any of our builds. Put on one zero, their energies agreed within 0.13 meV per atom in nine of ten, but about one magnetic run in fifty ended in another state."}}, "run_times": {"relaxation_and_ground_state": ["The learned potential PET-MAD, first guess at the structure, which DFT may not use (12 atoms): 11 s on 4 vCPUs (AMD EPYC).", "Our DFT code, r²SCAN+rVV10 single point, 2 runs (12 atoms): 14 s (16 k-points) and 32 s (24 k-points, spin-polarised) on 4 vCPUs (Intel Xeon).", "Our DFT code, r²SCAN+rVV10 relaxation, 2 runs (12 atoms): 11 s (24 k-points, 6 steps) and 14 s (96 k-points, 2 steps) on 16 vCPUs (Intel Xeon).", "Our DFT code, r²SCAN+rVV10 single point with band energies (12 atoms, 24 k-points, bands at 66 k-points): 8 s on 16 vCPUs (Intel Xeon).", "Our DFT code, r²SCAN+rVV10 single point with band energies (12 atoms, 24 k-points, bands at 14 k-points): 24 s on 4 vCPUs (Intel Xeon).", "Our DFT code, r²SCAN+rVV10+SOC single point with band energies (12 atoms, 16 k-points, bands at 13 k-points): 12 s on 16 vCPUs (Intel Xeon).", "Together these used 17 vCPU-minutes."]}}